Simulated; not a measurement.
{"formula": "Ba2CaTe3", "space_group": "P-3m1", "property": "point defect", "of": {"defect": "Eu on Ca's site"}, "method": {"name": "HSE06 supercell at one k-point, with the atoms held where r²SCAN+rVV10 left them after a search in PBEsol, and corrected for its size", "program": "VASP 6.6.1, with our DFT code for the band gap and the permittivities, and pydefect 0.10.1 for the correction", "known_error": "Levels of a 4f shell weren't checked against measurement, but in r²SCAN Eu's lay 1.1 and 2.9 eV nearer the valence band, in two crystals, than an empirical model of spectra puts them."}, "notes": ["Charges from +1 to −1 were calculated, in a supercell of 48 atoms whose images lie 9.6 Å apart. There, at one mean-value k-point, away from Γ, VASP relaxed ten defect structures with PBEsol, and then, with r²SCAN+rVV10, the best at each charge that the defect held. A relaxation stops, often at its first step in the second functional, once it is predicted to gain under 4 meV more in the first or 8 meV in the second, and that gain is counted. One that runs out of steps may have up to 50 meV left. The size correction (after Kumagai and Oba) uses a static permittivity of 11.4 to 11.5 by axis.", "Each charge's spin was set by Hund's rule.", "The remaining notes are on the crystal's structure and ground state.", "The gap in r²SCAN+rVV10 is typically 20 to 30% too narrow, by our tests.", "With spin–orbit coupling a gap in r²SCAN+rVV10 is usually too narrow, so it needn't be nearer the real one than the gap without."], "caution": "Some of these results are doubtful; see the notes after them.", "structure": {"cell": {"a": 4.797, "c": 11.804}, "sites": [["Ba", "2d", "1/3", "2/3", 0.3227], ["Ca", "1a", 0, 0, 0], ["Te", "1b", 0, 0, 0.5], ["Te", "2d", "1/3", "2/3", 0.8551]], "relaxed_in": "r²SCAN+rVV10", "starting_structure": "a calculated one from the Open Quantum Materials Database"}, "values": {"stable_charges": null, "transition_levels": null}, "ground_state": {"method": "r²SCAN+rVV10", "program": "our DFT code", "energy_above_hull_meV_per_atom": 24, "magnetic_order": "none"}, "notes_on_the_results": {"notes": ["VASP then ran HSE06 on two of the defect's structures and on the perfect cell, with the atoms held. Those are the states that were stable in r²SCAN or might become so, with any other spin that lay lowest in PBEsol but that neither of the two could hold, and the hybrid hasn't tested any other charge. The valence-band top is the perfect cell's highest level, moved by r²SCAN's step from its k-point to the true top, and the gap of 2.2 eV is HSE06's by our DFT code. These values leave out spin–orbit coupling, which narrows the ground state's gap by 0.24 eV.", "Its levels in HSE06 aren't settled, since not every run finished soundly.", "Counting from the valence-band top, the study from r²SCAN+rVV10's energies, in the same gap, has (+1/0) at 0.56 eV.", "These further numbers aren't settled. HSE06 has only a state at a charge of 0, and so no level."]}, "run_times": {"this_property": ["Our DFT code, r²SCAN single point, 2 runs (6 atoms): 6 s (50 k-points) and 13 s (243 k-points) on 4 vCPUs (AMD EPYC).", "Our DFT code, r²SCAN single point with band energies, 2 runs (6 atoms, 50 k-points): 10 s (bands at 20 k-points) and 15 s (bands at 52 k-points) on 4 vCPUs (AMD EPYC).", "Our DFT code, HSE06 single point with band energies (6 atoms, 50 k-points, bands at 1 k-point): 29 s on 16 vCPUs (AMD EPYC).", "Our DFT code, r²SCAN single point with band energies (6 atoms, 72 k-points, bands at 4 k-points): 6 s on 4 vCPUs (AMD EPYC).", "Our DFT code, r²SCAN DFPT Γ-point phonons, permittivity and Born charges with their ground state (6 atoms, 72 k-points, further k-points of its own for the field's response): 21 s on 16 vCPUs (AMD EPYC).", "pydefect, finite-size charge corrections, 10 runs: 2 to 3 s each on 4 vCPUs, summing to 25 s.", "Its runs, timed or not, include those on the perfect crystal, and the semilocal search for the defect's structures."]}}